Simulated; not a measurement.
{"formula": "Ti6RhZn5", "space_group": "Immm", "property": "electric field gradients and quadrupole couplings", "method": {"name": "r²SCAN", "program": "dft", "known_error": "In our tests on 74 crystals, none a known magnet or with a U, 83 quadrupole couplings lay typically 10% from the measured ones, but small ones can be far off, and in four salts with nearly degenerate d orbitals Fe's Mössbauer splittings were mostly 1.6 to 3 times too large."}, "notes": ["The gradients are for atoms at rest. Vzz is the tensor's principal value of largest size. A coupling is the size of eQVzz/h, for the isotope's tabulated quadrupole moment Q (Stone, IAEA, INDC(NDS)-0833, 2021). A site's number counts its element's sites in the structure's order.", "The gradients are those of the magnetic state, whose order, uneven filling of the orbitals or slight distortion can give a site a gradient or an asymmetry that the structure's symmetry forbids. Where it makes a site's atoms differ, the largest is given. An NQR line leaves out the hyperfine field of that order, which would split it."], "caution": "Some of these results are doubtful; see the notes after them.", "structure": {"cell": {"a": 4.379, "b": 6.329, "c": 13.184}, "sites": [["Ti", "4g", 0, 0.2466, 0], ["Ti", "8l", 0, 0.2514, 0.3335], ["Rh", "2b", 0, 0.5, 0.5], ["Zn", "2c", 0.5, 0.5, 0], ["Zn", "4i", 0, 0, 0.1676], ["Zn", "4j", 0.5, 0, 0.3334]], "relaxed_in": "r²SCAN", "starting_structure": "a calculated one from the Alexandria database"}, "values": {"sites": {"Ti1": {"Vzz_1e21_V_per_m2": -1.19, "asymmetry": 0.38, "isotope": "49Ti", "quadrupole_coupling_size_MHz": 7.13, "highest_NQR_line_MHz": 1.51}, "Ti2": {"Vzz_1e21_V_per_m2": -1.06, "asymmetry": 0.23, "isotope": "49Ti", "quadrupole_coupling_size_MHz": 6.31, "highest_NQR_line_MHz": 1.35}, "Rh": {"Vzz_1e21_V_per_m2": 1.52, "asymmetry": 0.18}, "Zn1": {"Vzz_1e21_V_per_m2": 1.42, "asymmetry": 0.18, "Vzz_axis": "along b", "isotope": "67Zn", "quadrupole_coupling_size_MHz": 4.19, "highest_NQR_line_MHz": 1.25}, "Zn2": {"Vzz_1e21_V_per_m2": -0.84, "asymmetry": 0.79, "Vzz_axis": "along b", "isotope": "67Zn", "quadrupole_coupling_size_MHz": 2.47, "highest_NQR_line_MHz": 0.678}, "Zn3": {"Vzz_1e21_V_per_m2": 0.25, "asymmetry": 0.69, "Vzz_axis": "along a", "isotope": "67Zn", "quadrupole_coupling_size_MHz": 0.747, "highest_NQR_line_MHz": 0.208}}}, "ground_state": {"method": "r²SCAN", "program": "dft", "energy_above_hull_meV_per_atom": 63, "magnetic_order": "antiferromagnetic"}, "notes_on_the_results": {"notes": ["At Ti1, Ti2 and Rh, a coarser mesh of k-points may change the gradient by up to a quarter, or by 0.04 × 10²¹ V/m² where it is small.", "The remaining notes are on the crystal's structure and ground state.", "Only some starts reach its moments, and DFT often gives such a metal moments that the real one lacks, so this one's may not be real."]}, "run_times": {"this_property": ["r²SCAN single point with electric field gradients, 2 runs (24 atoms, spin-polarised): 62 s (252 k-points) and 1.9 min (528 k-points) on 16 vCPUs (AMD EPYC)."]}}